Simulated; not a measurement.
{"formula": "V5CAs3", "space_group": "P6_3/mcm", "property": "Bader charges", "method": {"name": "r²SCAN, with Bader's analysis of the density", "program": "our DFT code", "known_error": "In our tests on over 100 crystals, our DFT code's and VASP's mean charges of an element differed by 0.01 e in the median, and by about 0.3 e at most, in perchlorates, where our DFT code's match a calculation with all the electrons."}, "notes": ["Sites are numbered by element in the order of the structure's list, and are given only where an element's atoms differ by 0.05 e or more.", "A Bader charge is not an oxidation state: in a salt it's usually smaller, and in an alloy it also counts how the atoms share the space.", "Our own script averages the atoms' charges, and gives any maximum of the density on a bond between two like atoms of a non-metal or metalloid to those atoms.", "Electrons between the atoms, as in an electride, count as an atom's unless the density has a maximum there.", "The remaining notes are on the crystal's structure and ground state.", "r²SCAN can give a metal moments that are too large, or that the real one lacks, and can choose the wrong order."], "structure": {"cell": {"a": 7.119, "c": 5.237}, "sites": [["V", "4d", "1/3", "2/3", 0], ["V", "6g", 0.2235, 0, 0.25], ["C", "2b", 0, 0, 0], ["As", "6g", 0.5975, 0, 0.25]], "relaxed_in": "r²SCAN", "starting_structure": "a calculated one from the Materials Project"}, "values": {"mean_charges_e": {"V": 1.09, "C": -1.6, "As": -1.28}, "charges_of_unlike_sites_e": {"V1": 0.9, "V2": 1.22}, "mean_basin_volumes_Å3": {"V": 9.7, "C": 10.1, "As": 18.8}}, "ground_state": {"method": "r²SCAN", "program": "our DFT code", "energy_above_hull_meV_per_atom": 134, "magnetic_order": "antiferromagnetic"}, "run_times": {"this_property": ["Our DFT code, r²SCAN single point with Bader charges (18 atoms, 480 k-points, spin-polarised): 2.3 min on 16 vCPUs (AMD EPYC)."]}}